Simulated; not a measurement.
{"formula": "Ba2S", "space_group": "P4/nmm", "property": "one free layer's structure and bands, and the energy to peel it off the crystal", "method": {"name": "r²SCAN+rVV10", "program": "dft", "known_error": "In our tests its exfoliation energies lay within the wide scatter of measurements for three crystals and 35% under the one measurement for a fourth, and of gapless layers only graphene has been compared, whose work function it put 0.3 eV too low."}, "notes": ["The layer's values leave out spin–orbit coupling.", "The layer was relaxed with about 14 Å of vacuum between its images, keeping its symmetry, and wasn't tested for distortions or unstable vibrations. Its cell is converged to about 0.3% by its stress, with any steps made between relaxations in fixed cells.", "The space group and the ground state are the bulk crystal's, as are the sizes of the errors in the later notes, though their warnings about the method hold for the layer too."], "caution": "Some of these results are doubtful; see the notes after them.", "structure": {"free_layer": {"layer_group_in_its_standard_setting": "p4/nmm", "cell": {"a": 4.503, "b": 4.503, "gamma": 90.0}, "columns": ["element", "x", "y", "height_Å"], "atoms": [["Ba", 0.0, 0.0, -4.67], ["Ba", 0.5, 0.5, -1.544], ["Ba", 0.0, 0.0, 1.544], ["Ba", 0.5, 0.5, 4.67], ["S", 0.0, 0.0, -1.623], ["S", 0.5, 0.5, 1.623]], "relaxed_in": "r²SCAN+rVV10"}, "bulk_crystal": {"origin_choice": 2, "cell": {"a": 4.524, "c": 12.707}, "sites": [["Ba", "2c", 0.25, 0.25, 0.1222], ["Ba", "2c", 0.25, 0.25, 0.6278], ["S", "2c", 0.25, 0.25, 0.8743]], "relaxed_in": "r²SCAN+rVV10", "starting_structure": "a calculated one from the Open Quantum Materials Database"}}, "values": {"exfoliation_energy_meV_per_Å2": 42.3, "exfoliation_energy_meV_per_atom": 144, "layer_band_gap_eV": 0.0, "layer_states_at_fermi_level_per_eV_per_atom": 0.83, "layer_work_function_eV": 2.26, "layer_magnetic_order": "none", "layer_thickness_between_outermost_nuclei_Å": 9.34, "layer_strain_when_freed_percent": -0.5, "layer_spacing_in_the_crystal_Å": 12.71, "shortest_contact_between_layers_Å": 4.56}, "ground_state": {"method": "r²SCAN+rVV10", "program": "dft", "energy_above_hull_meV_per_atom": 62, "magnetic_order": "none"}, "notes_on_the_results": {"notes": ["Those differ slightly, which adds to the error of any difference between the runs, and can by itself fail a check.", "The shortest contact between the crystal's layers is Ba–Ba, which may be partly a chemical bond, unlike those in the van der Waals crystals of our tests."]}, "run_times": {"this_property": ["r²SCAN+rVV10 single point, 2 runs (6 atoms, 864 k-points): 8 to 14 s each on 16 vCPUs (AMD EPYC).", "r²SCAN+rVV10 single point, 2 runs (6 atoms, 144 k-points, cell with vacuum): 29 s each on 4 vCPUs (AMD EPYC).", "r²SCAN+rVV10 relaxation in a fixed cell, 3 runs (6 atoms, 144 k-points, cell with vacuum): from 26 s to 32 s (both of those: 3 steps) on 16 vCPUs (AMD EPYC), summing to 87 s.", "r²SCAN+rVV10 single point with band energies (6 atoms, 144 k-points, bands at 75 k-points, cell with vacuum): 15 s on 16 vCPUs (AMD EPYC).", "Together these used 37 vCPU-minutes."]}}